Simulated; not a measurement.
{"formula": "Ni3Pt", "space_group": "Cmmm", "property": "electric field gradients and quadrupole couplings", "method": {"name": "r²SCAN", "program": "our DFT code", "known_error": "These runs use our DFT code's usual PAW data, as the ground state did."}, "notes": ["The gradients are for atoms at rest. Vzz is the tensor's principal value of largest size. A coupling is the size of eQVzz/h, for the isotope's tabulated quadrupole moment Q (Stone, IAEA, INDC(NDS)-0833, 2021). A site's number counts its element's sites in the structure's order.", "Spin–orbit coupling is left out, which can move the gradients at and beside Pt. In our tests it moved some heavy elements' by next to nothing, and Bi's in Bi₂Se₃ by over half.", "We haven't compared a gradient at Pt with measurement, so the known error doesn't cover it.", "The gradients are those of the magnetic state, whose order, uneven filling of the orbitals or slight distortion can give a site a gradient or an asymmetry that the structure's symmetry forbids. Where it makes a site's atoms differ, the largest is given. An NQR line leaves out the hyperfine field of that order, which would split it.", "The remaining notes are on the crystal's structure and ground state.", "r²SCAN can give a metal moments that are too large, or that the real one lacks, and can choose the wrong order."], "caution": "Some of these results are doubtful; see the notes after them.", "structure": {"cell": {"a": 5.127, "b": 10.31, "c": 3.597}, "sites": [["Ni", "4e", 0.25, 0.25, 0], ["Ni", "4g", 0.2366, 0, 0], ["Ni", "4j", 0, 0.1214, 0.5], ["Pt", "4j", 0, 0.3711, 0.5]], "relaxed_in": "r²SCAN", "starting_structure": "a calculated one from the Alexandria database"}, "values": {"sites": {"Ni1": {"Vzz_1e21_V_per_m2": -0.57, "asymmetry": 0.98, "isotope": "61Ni", "quadrupole_coupling_size_MHz": 2.23, "highest_NQR_line_MHz": 1.28}, "Ni2": {"Vzz_1e21_V_per_m2": 0.4, "asymmetry": 0.35, "isotope": "61Ni", "quadrupole_coupling_size_MHz": 1.59, "highest_NQR_line_MHz": 0.809}, "Ni3": {"Vzz_1e21_V_per_m2": -1.73, "asymmetry": 0.37, "isotope": "61Ni", "quadrupole_coupling_size_MHz": 6.77, "highest_NQR_line_MHz": 3.46}, "Pt": {"Vzz_1e21_V_per_m2": 3.1, "asymmetry": 0.29, "Vzz_axis": "along c"}}}, "ground_state": {"method": "r²SCAN", "program": "our DFT code", "energy_above_hull_meV_per_atom": 13, "magnetic_order": "ferromagnetic"}, "notes_on_the_results": {"notes": ["By Löwdin's projections in our DFT code, Pt's d orbitals hold 9.07 electrons, and dxy + dx²−y² − (dxz + dyz)/2 − dz² is −0.02, with z along the axis of Vzz. These counts move charge from anions to cations, so they compare only between sites with like neighbours, and to about 0.03 electron. A positive imbalance makes Vzz more positive, but uneven p orbitals, which aren't counted, often outweigh it.", "The gradient at Pt is what is left of large parts that cancel.", "The gradient at Ni1, Ni2 and Ni3 is less sure than the known error says. In our repeats of gradients over 0.3 × 10²¹ V/m² that passed our other checks, our DFT code's and VASP's sizes differed by over a quarter at 17 of 48 sites of Ni, against 4% of the sites of most other elements.", "At Ni1, Ni2 and Ni3, a coarser mesh of k-points may change the gradient by up to a quarter, or by 0.04 × 10²¹ V/m² where it is small.", "Where the asymmetry is near 1, Vzz's sign and axis say little.", "The remaining notes are on the crystal's structure and ground state.", "The crystal lies 13 meV per atom above another structure of this formula, one from the Materials Project in space group Pm-3m."]}, "run_times": {"this_property": ["Our DFT code, r²SCAN single point with electric field gradients (8 atoms, 4,096 k-points, spin-polarised): 93 s on 16 vCPUs (Intel Xeon).", "Our DFT code, r²SCAN single point with electric field gradients on a coarser k-mesh as a check (8 atoms, 2,000 k-points, spin-polarised): 1.7 min on 16 vCPUs (Intel Xeon).", "Our DFT code, r²SCAN single point (8 atoms, 896 k-points, spin-polarised): 52 s on 16 vCPUs (AMD EPYC).", "Together these used 65 vCPU-minutes."]}}